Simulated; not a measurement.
{"formula": "Cs2SrCu2H6", "space_group": "R-3m", "property": "band gap", "method": {"name": "HSE06, without phonons or spin–orbit coupling, but for the values that name the coupling", "program": "dft", "known_error": "In our tests on 80 compounds of Cu or Ag, HSE06 missed the measured gap by 0.35 eV on average, and was usually too narrow."}, "notes": ["Coordinates of k are in the reciprocal axes of the conventional cell."], "values": {"band_gap_eV": 2.98, "gap_type": "direct", "valence_top_at": "zone-boundary point k = (0, 0, 1.5)", "conduction_bottom_at": "zone-boundary point k = (0, 0, 1.5)", "least_direct_gap_eV": 2.98, "band_gap_with_spin_orbit_eV": 2.93}, "structure": {"cell": {"a": 6.098, "c": 19.729}, "sites": [["Cs", "6c", 0, 0, 0.2152], ["Sr", "3a", 0, 0, 0], ["Cu", "6c", 0, 0, 0.4089], ["H", "18h", 0.152, 0.848, 0.5894]], "relaxed_in": "r²SCAN", "starting_structure": "a calculated one from the Alexandria database"}, "ground_state": {"method": "r²SCAN", "program": "dft", "energy_above_hull_meV_per_atom": 98, "band_gap_eV": 1.96, "magnetic_order": "none"}, "notes_on_the_results": {"notes": ["The valence bands are as high at a point near k = (0, 0.25, 1.25), to within 0.01 eV.", "The gap with spin–orbit coupling is HSE06's, less the 0.05 eV that the coupling takes from the gap in r²SCAN on this structure."]}, "run_times": {"this_property": ["HSE06 single point with band energies (11 atoms, 4×4×4 k-mesh, bands at 3 k-points): 31 s on 16 vCPUs (Intel Xeon).", "r²SCAN+SOC single point with band energies (11 atoms, 4×4×4 k-mesh, with a search for the band edges over many further k-points): 7 s on 16 vCPUs (Intel Xeon).", "Together these used 10 vCPU-minutes.", "Of these, the runs added for a study of the band edges with spin–orbit coupling (methods run: r²SCAN+SOC) used 1.9 vCPU-minutes.", "A calculation may also rest on runs that weren't added for it."]}}